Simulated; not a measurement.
{"formula": "C6H5NO7PbS", "space_group": "P-1", "property": "Seebeck coefficient against doping and temperature", "of": {"carriers": "electrons"}, "method": {"name": "Boltzmann equation at a constant relaxation time, on r²SCAN's bands with spin–orbit coupling and without rVV10", "program": "The DFT code and BoltzTraP2 26.3.1", "known_error": "In our only tests with gaps over 1 eV in r²SCAN, on three oxides and TiCoSb, whose gaps reach 2.2 eV, it fell short of all 14 measured coefficients, typically by a third. Our checks add no k-points between the lines that a note describes, so a value can occasionally be off by several times what they show, above all where many bands cross near an edge, as in a supercell."}, "notes": ["Each mass is that of one parabolic band with as many electrons and the same conductivity or Seebeck coefficient.", "The values without an axis are for grains of all orientations side by side. In so low a symmetry the axes are the conductivity's principal ones, which are found anew at each doping and temperature.", "While one sign of carrier conducts, the coefficient depends on how the relaxation time changes with energy, and not on its length. The second set of values has scattering in proportion to the density of states, which in doped crystals missed measurements by more, nearly always falling short, and sometimes had the wrong sign.", "The highest power factor is sought among the dopings of 10¹⁷ to 10²¹ per cm³ that give the coefficient the carriers' own sign, and leave the Fermi level within 0.5 eV of the gap.", "Doping only moves the Fermi level in the static crystal's bands, which is crude at 10²¹ per cm³. Phonon drag and polarons are left out, and whether the crystal can be so doped or so heated isn't calculated.", "The remaining notes are on the crystal's structure and ground state.", "The gap in r²SCAN+rVV10 is typically 20 to 30% too narrow, by our tests."], "caution": "Some of these results are doubtful; see the notes after them.", "values": {"net_doping_per_cm3": [1e+18, 1e+19, 1e+20, 1e+21], "seebeck_coefficient_microvolt_per_K": {"300 K": [-699, -501, -302, -102], "600 K": [-742, -544, -345, -143], "900 K": [-764, -566, -367, -165]}, "seebeck_coefficient_with_scattering_by_density_of_states_microvolt_per_K": {"300 K": [-682, -484, -288, -102], "600 K": [-749, -550, -352, -158], "900 K": [-779, -580, -382, -184]}, "seebeck_coefficient_by_axis_microvolt_per_K": {"best conducting": {"300 K": [-701, -504, -311, -117], "600 K": [-756, -557, -358, -156], "900 K": [-777, -579, -380, -179]}, "second": {"300 K": [-698, -498, -294, -87], "600 K": [-729, -531, -332, -132], "900 K": [-753, -555, -356, -153]}, "third": {"300 K": [-697, -499, -300, -93], "600 K": [-731, -533, -333, -123], "900 K": [-746, -548, -348, -139]}}, "conductivity_over_relaxation_time_1e18_per_ohm_m_s": {"300 K": [0.0035, 0.034, 0.34, 2.7], "600 K": [0.0022, 0.022, 0.22, 1.8], "900 K": [0.0017, 0.017, 0.16, 1.4]}, "conductivity_over_relaxation_time_by_axis_1e18_per_ohm_m_s": {"best conducting": {"300 K": [0.0044, 0.044, 0.44, 3.8], "600 K": [0.0032, 0.032, 0.31, 2.8], "900 K": [0.0025, 0.025, 0.25, 2.3]}, "second": {"300 K": [0.0042, 0.042, 0.41, 3.0], "600 K": [0.0025, 0.024, 0.24, 1.9], "900 K": [0.0017, 0.017, 0.17, 1.5]}, "third": {"300 K": [0.0017, 0.017, 0.16, 1.3], "600 K": [0.001, 0.01, 0.1, 0.81], "900 K": [0.00072, 0.0072, 0.071, 0.58]}}, "fermi_level_above_the_conduction_band_bottom_eV": {"300 K": [-0.16, -0.1, -0.04, 0.03], "600 K": [-0.37, -0.25, -0.13, 0.0], "900 K": [-0.59, -0.41, -0.23, -0.04]}, "conductivity_mass_in_electron_masses": {"300 K": [8.2, 8.2, 8.4, 11], "600 K": [13, 13, 13, 15], "900 K": [17, 17, 17, 20]}, "seebeck_mass_in_electron_masses": {"300 K": [4.9, 4.9, 4.8, 3.7], "600 K": [3.4, 3.4, 3.4, 2.8], "900 K": [2.7, 2.7, 2.7, 2.3]}, "highest_power_factor_over_relaxation_time_1e10_W_per_m_K2_s": {"300 K": 4.2, "600 K": 4.2, "900 K": 4.1}, "doping_at_that_power_factor_per_cm3": {"300 K": 4e+20, "600 K": 5e+20, "900 K": 7e+20}, "seebeck_coefficient_at_that_power_factor_microvolt_per_K": {"300 K": -190, "600 K": -198, "900 K": -199}, "gap_of_these_bands_eV": 2.18}, "structure": {"cell": {"a": 5.376, "b": 7.051, "c": 12.454, "alpha": 88.55, "beta": 85.86, "gamma": 74.4}, "sites": [["N", "2i", 0.0007, 0.2231, 0.4827], ["H", "2i", 0.0678, 0.8077, 0.7066], ["H", "2i", 0.1702, 0.0895, 0.2149], ["H", "2i", 0.3124, 0.0819, 0.6387], ["H", "2i", 0.3788, 0.4776, 0.438], ["H", "2i", 0.4214, 0.3421, 0.2554], ["Pb", "2i", 0.2027, 0.6914, 0.943], ["C", "2i", 0.0292, 0.7038, 0.41], ["C", "2i", 0.0879, 0.5568, 0.2006], ["C", "2i", 0.1194, 0.2784, 0.7662], ["C", "2i", 0.1527, 0.2069, 0.6626], ["C", "2i", 0.2406, 0.5451, 0.3801], ["C", "2i", 0.2662, 0.4713, 0.2779], ["O", "2i", 0.0184, 0.8586, 0.7798], ["O", "2i", 0.1128, 0.4876, 0.103], ["O", "2i", 0.1705, 0.1019, 0.9539], ["O", "2i", 0.1786, 0.7102, 0.5775], ["O", "2i", 0.2004, 0.0996, 0.4522], ["O", "2i", 0.4629, 0.3023, 0.8973], ["O", "2i", 0.5039, 0.9836, 0.8133], ["S", "2i", 0.3318, 0.1588, 0.8631]], "relaxed_in": "r²SCAN+rVV10", "starting_structure": "a measured one from the Crystallography Open Database"}, "ground_state": {"method": "r²SCAN+rVV10", "program": "dft", "energy_above_hull_meV_per_atom": 331, "magnetic_order": "none"}, "notes_on_the_results": {"notes": ["The electrons are so heavy that they may hop rather than move in bands, which the calculation assumes.", "The bands have a gap of 2.18 eV, against a gap of 2.19 eV without spin–orbit coupling.", "The sums count the calculated bands' states within 1.2 eV of the band edges, with BoltzTraP2's limit on the Fermi function's argument (fd._FD_XMAX) set to 60. For the second set, our script finds the mean squared velocity at each energy in bins of 0.005 meV, on up to eight randomly shifted k-meshes.", "BoltzTraP2 interpolated the bands from 1,156 k-points that symmetry leaves distinct, and misses further points near the edges by about 1 meV. The crystal's lattice planes lie up to 12.4 Å apart, so each k-point near a band edge was put on a line of 16 across the zone, at right angles to those planes. As a check, the sums were repeated with lines of half as many, and with a Fourier series that is smoother from one line to the next, each time with other random shifts. That changes the given tables of Seebeck coefficients and conductivities by 1% or less, with a coefficient's size taken as at least 86 μV/K and at most 500.", "The remaining notes are on the crystal's structure and ground state.", "Its volume ends 5% smaller than in the measured structure from which it began. The calculation leaves out thermal and zero-point expansion."]}, "run_times": {"this_property": ["r²SCAN single point, 2 runs (42 atoms): 8 s (24 k-points) and 29 s (96 k-points) on 16 vCPUs (AMD EPYC).", "r²SCAN single point with band energies, 3 runs (42 atoms, 24 k-points): from 10 s (bands at 15 k-points) to 27 s (bands at 108 k-points) on 16 vCPUs (AMD EPYC), summing to 55 s.", "r²SCAN+SOC single point with band energies, 2 runs (42 atoms, 24 k-points): 1.8 min (bands at 52 k-points) and 3.9 min (bands at 184 k-points) on 16 vCPUs (Intel Xeon).", "r²SCAN+SOC single point with band energies, 5 runs (42 atoms, 24 k-points): from 2.6 min to 3.9 min (both of those: bands at 193 k-points) on 16 vCPUs (Intel Xeon), summing to 16 min.", "BoltzTraP2, band interpolation and Boltzmann transport, 3 runs (42 atoms, 8 bands): from 8 s (580 irreducible k-points) to 25 s (1,156 irreducible k-points) on 4 vCPUs (AMD EPYC), summing to 53 s.", "Together these used 6.2 vCPU-hours."]}}